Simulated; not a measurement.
{"formula": "Ba2CaCu2MoO8", "space_group": "P4/mmm", "property": "electric field gradients and quadrupole couplings", "method": {"name": "r²SCAN+U (U = 3 eV on Cu and 2.7 eV on Mo)", "program": "dft", "known_error": "In our tests on 74 crystals, none a known magnet or with a U, 83 quadrupole couplings lay typically 10% from the measured ones, but small ones can be far off, and in four salts with nearly degenerate d orbitals Fe's Mössbauer splittings were mostly 1.6 to 3 times too large."}, "notes": ["The gradients are for atoms at rest. Vzz is the tensor's principal value of largest size. A coupling is the size of eQVzz/h, for the isotope's tabulated quadrupole moment Q (Stone, IAEA, INDC(NDS)-0833, 2021). A site's number counts its element's sites in the structure's order.", "The gradients are those of the magnetic state, whose order, uneven filling of the orbitals or slight distortion can give a site a gradient or an asymmetry that the structure's symmetry forbids. Where it makes a site's atoms differ, the largest is given. An NQR line leaves out the hyperfine field of that order, which would split it.", "The remaining notes are on the crystal's structure and ground state.", "r²SCAN+U can choose the wrong magnetic order, or give one to a crystal that really has none."], "caution": "The crystal's structure or ground state is in some doubt; see the notes after the results.", "values": {"sites": {"Ba": {"Vzz_1e21_V_per_m2": -1.08, "asymmetry": 0.0, "isotope": "137Ba", "quadrupole_coupling_size_MHz": 6.14, "highest_NQR_line_MHz": 3.07}, "Ca": {"Vzz_1e21_V_per_m2": -1.05, "asymmetry": 0.0, "isotope": "43Ca", "quadrupole_coupling_size_MHz": 1.04, "highest_NQR_line_MHz": 0.222}, "Cu": {"Vzz_1e21_V_per_m2": -6.64, "asymmetry": 0.0, "Vzz_axis": "along c", "isotope": "63Cu", "quadrupole_coupling_size_MHz": 35.3, "highest_NQR_line_MHz": 17.7}, "Mo": {"Vzz_1e21_V_per_m2": -16.3, "asymmetry": 0.0, "isotope": "95Mo", "quadrupole_coupling_size_MHz": 8.68, "highest_NQR_line_MHz": 2.61}, "O1": {"Vzz_1e21_V_per_m2": -4.38, "asymmetry": 0.72, "isotope": "17O", "quadrupole_coupling_size_MHz": 2.71, "highest_NQR_line_MHz": 0.751}, "O2": {"Vzz_1e21_V_per_m2": -1.6, "asymmetry": 0.0, "isotope": "17O", "quadrupole_coupling_size_MHz": 0.992, "highest_NQR_line_MHz": 0.298}, "O3": {"Vzz_1e21_V_per_m2": 12.5, "asymmetry": 0.29, "isotope": "17O", "quadrupole_coupling_size_MHz": 7.73, "highest_NQR_line_MHz": 2.28}}}, "structure": {"cell": {"a": 3.892, "c": 12.158}, "sites": [["Ba", "2g", 0, 0, 0.287], ["Ca", "1a", 0, 0, 0], ["Cu", "2h", 0.5, 0.5, 0.1248], ["Mo", "1d", 0.5, 0.5, 0.5], ["O", "2e", 0, 0.5, 0.5], ["O", "2h", 0.5, 0.5, 0.3467], ["O", "4i", 0, 0.5, 0.1273]], "relaxed_in": "r²SCAN+U (U = 3 eV on Cu and 2.7 eV on Mo)", "starting_structure": "a calculated one from the Materials Project"}, "ground_state": {"method": "r²SCAN+U", "program": "dft", "energy_above_hull_meV_per_atom": 90, "magnetic_order": "ferrimagnetic", "kind_of_order_is_decided_in_this_method": false}, "notes_on_the_results": {"notes": ["By Löwdin's projections, Cu's d orbitals hold 9.34 electrons, and dxy + dx²−y² − (dxz + dyz)/2 − dz² is −0.53, with z along the axis of Vzz. These counts move charge from anions to cations, so they compare only between sites with like neighbours, and to about 0.03 electron. A positive imbalance makes Vzz more positive, but uneven p orbitals, which aren't counted, often outweigh it.", "At Ba, Ca, Mo, O1, O2 and O3, a coarser mesh of k-points may change the gradient by up to a quarter, or by 0.04 × 10²¹ V/m² where it is small.", "The remaining notes are on the crystal's structure and ground state.", "The electrons with a U may settle in several states, and this is the lowest that a search found in this cell.", "The crystal comes out as a metal with its U, which suits insulators: a U favours moments, and an order of charges or orbitals that would open a gap can be missed."]}, "run_times": {"this_property": ["r²SCAN+U single point with electric field gradients, 2 runs (28 atoms, spin-polarised): 76 s (144 k-points) and 98 s (392 k-points) on 16 vCPUs (AMD EPYC).", "r²SCAN+U single point (28 atoms, 243 k-points, spin-polarised): 95 s on 16 vCPUs (AMD EPYC).", "Together these used 72 vCPU-minutes."]}}